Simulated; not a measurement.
{"formula": "Ti8O13", "space_group": "R-3", "property": "effective masses", "method": {"name": "r²SCAN+U without spin–orbit coupling or phonons, as the bare bands' conductivity masses, averaged over each edge's carriers at 300 K", "program": "The DFT code and BoltzTraP2 26.3.1"}, "notes": ["A carrier's mass is the harmonic mean over directions.", "The distance to the next band is the least at one k-point, among the states within 0.1 eV of the edge.", "The moments are held in their order, which a real crystal may have lost at 300 K. Another order, even of nearly the same energy, can halve or double a heavy mass.", "Values are capped at 50 mₑ. A heavier mass is only rough, and the interpolation's noise can make it far too light.", "These masses can depend strongly on the U, and with the same U two codes differed by a quarter in one of our tests. Real carriers in such a crystal may hop as small polarons, which are left out.", "The remaining notes are on the crystal's structure and ground state.", "r²SCAN+U can choose the wrong magnetic order, or give one to a crystal that really has none.", "A U can give moments to a compound with one d electron that really has none, as it does the metal SrVO₃, and VO₂, whose ions really pair."], "caution": "Some of these results are doubtful; see the notes after them.", "structure": {"cell": {"a": 7.906, "c": 14.032}, "sites": [["Ti", "6c", 0, 0, 0.271], ["Ti", "18f", 0.0141, 0.2433, 0.9159], ["O", "3a", 0, 0, 0], ["O", "18f", 0.0177, 0.2007, 0.1684], ["O", "18f", 0.0822, 0.2398, 0.666]], "relaxed_in": "r²SCAN+U (U = 1.4 eV on Ti)", "starting_structure": "a calculated one from the Materials Project"}, "values": {"electron_mass_mₑ": 12, "electron_masses_by_direction_mₑ": {"in the ab plane": 9.9, "along c": 22}, "electron_density_of_states_mass_mₑ": 17, "effective_density_of_conduction_states_at_300_K_per_cm3": 1.7e+21, "distance_to_the_next_conduction_band_of_its_spin_eV": 0.0, "hole_mass_mₑ": 41, "hole_masses_by_direction_mₑ": {"in the ab plane": 34, "along c": "over 50"}, "hole_density_of_states_mass_mₑ": 20, "effective_density_of_valence_states_at_300_K_per_cm3": 2.2e+21, "distance_to_the_next_valence_band_of_its_spin_eV": 0.05}, "ground_state": {"method": "r²SCAN+U", "program": "dft", "energy_above_hull_meV_per_atom": 29, "magnetic_order": "antiferromagnetic"}, "notes_on_the_results": {"notes": ["Holes: 33.7 mₑ in the ab plane and 78 along c, with a harmonic mean of 41.5. Their density-of-states mass, with all bands and valleys, is 19.7 mₑ. At the edge's own wavevector, the next band of its spin lies 0.07 eV lower. Among the states within 0.1 eV of the edge, that vertical distance falls to about 0.05 eV.", "The gap of these bands, 1.05 eV, is well under HSE06's, 1.84, but HSE06 can overstate the gaps of such compounds, so either may be the nearer.", "The magnetic cell is twice as large as the crystal's primitive cell. That folds the bands, so the next band can be the same one, brought from another wavevector."], "on_the_method": {"known_error": "We have no test on magnets or on bands as narrow as its electrons' and holes', whose masses depend strongly on the functional and the U, and whose real carriers often hop as small polarons."}}, "run_times": {"this_property": ["r²SCAN+U single point with band energies, 6 runs (42 atoms, 81 k-points, spin-polarised): from 25 s (bands at 2 k-points) to 3.7 min (bands at 320 k-points) on 16 vCPUs (AMD EPYC), summing to 11 min.", "BoltzTraP2, band interpolation and Boltzmann transport (42 atoms, 36 bands, 200 irreducible k-points): 8 s on 4 vCPUs (AMD EPYC).", "Together these used 2.9 vCPU-hours."]}}